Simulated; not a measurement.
{"formula": "CaIrSi3", "space_group": "I4mm", "property": "surface energy and work function", "of": {"face": "(0 0 1)", "terminations": ["Ca, with Si at 0.89 Å beneath it as cut", "Ir, with 2 Si at 1.10 Å beneath it as cut"]}, "method": {"name": "r²SCAN on a slab", "program": "dft", "known_error": "In our r²SCAN tests, work functions were 0.2 eV too low on average and up to 0.7 (37 faces of 16 crystals), and five elements' mean surface energies within 21% of measurement; compounds' are untested."}, "notes": ["The surface stress is rough: in our test on one face of a metal, it went from 0.8 to 1.9 N/m with the mesh and the thickness.", "The cut breaks 22.9 Ca–Ir (3.30 Å), 22.9 Ca–Si (3.31 Å) and 5.7 Ir–Si (2.35 Å) bonds per nm², for the two new faces together.", "The slab's two sides differ, so its energy and stress are their means, and any pair of numbers is in the order of the terminations.", "The slab is bare and stoichiometric. A learned potential (PET-OMat) chose its cut and starting positions, from which r²SCAN relaxed it, with its middle held. A reconstruction may have been missed, and no other thickness was tried.", "The values leave out spin–orbit coupling."], "structure": {"cell": {"a": 4.184, "c": 9.884}, "sites": [["Ca", "2a", 0, 0, 0], ["Ir", "2a", 0, 0, 0.3523], ["Si", "2a", 0, 0, 0.5901], ["Si", "4b", 0, 0.5, 0.2405]], "relaxed_in": "r²SCAN", "starting_structure": "a calculated one from the Materials Project", "slab": {"atoms": 15, "thickness_A": 14.8, "surface_cell": {"a": 4.18, "b": 4.18, "gamma": 90.0}}}, "values": {"mean_surface_energy_J_per_m2": 1.57, "work_function_eV": [2.46, 4.69], "mean_tensile_surface_stress_averaged_over_directions_N_per_m": 1.1, "outer_atoms_move_out_from_slab_middle_A": [{"Ca": -0.2}, {"Ir": -0.07}]}, "ground_state": {"method": "r²SCAN", "program": "dft", "energy_above_hull_meV_per_atom": 0, "magnetic_order": "none"}, "notes_on_the_results": {"notes": ["Another cut of this face gives 1.56 J/m², as the mean of its two sides."]}, "run_times": {"this_property": ["The learned potential PET-OMat, first guess at the structure, which DFT may not use (5 atoms): 8 s on 4 vCPUs (AMD EPYC).", "The learned potential PET-OMat, screening and relaxations of candidate slabs, 3 runs (at most 112 atoms): from 39 s (1 face) to 2.5 min (12 faces) on 16 vCPUs (AMD EPYC), summing to 4.1 min.", "r²SCAN relaxation in a fixed cell, 5 runs (cell with vacuum): from 8 s (15 atoms, 81 k-points, 4 steps) to 1.9 min (40 atoms, 35 k-points, 4 steps) on 16 vCPUs (AMD EPYC), summing to 4.3 min.", "r²SCAN single point, 7 runs: from 25 s (5 atoms, 2,418 k-points) to 2.5 min (40 atoms, 70 k-points, cell with vacuum) on 16 vCPUs, summing to 6.5 min.", "r²SCAN single point, 3 runs: from 25 s (15 atoms, 169 k-points, cell with vacuum) to 55 s (5 atoms, 2,873 k-points) on 4 vCPUs (AMD EPYC), summing to 2.0 min.", "Together these used 4.1 vCPU-hours.", "These runs were for 5 cuts of its faces together."]}}